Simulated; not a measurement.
{"formula": "RbCu2VS4", "space_group": "Ama2", "property": "relaxed structure and ground state", "method": {"name": "rev-vdW-DF2", "program": "VASP 6.6.1", "in_general": "The crystal is relaxed with density functional theory in VASP, a plane-wave PAW code, using rev-vdW-DF2, a nonlocal van der Waals functional, with spin. DFT starts from a learned potential's guess (PET-MAD or PET-OMat) where that lies near the starting structure, and from the starting structure too where the guess goes far. A few collinear magnetic orders are tried wherever a moment survives, and the relaxation keeps the starting symmetry unless such an order lowers it. All this is at 0 K, for perfectly ordered crystals, without zero-point energy, spin–orbit coupling or a Hubbard U. VASP gives the energies, forces and stresses, and our own optimiser moves the atoms and the cell, with the stress corrected for the finite cutoff."}, "structure": {"cell": {"a": 7.326, "b": 18.115, "c": 5.388}, "sites": [["Rb", "4b", 0.25, 0.1822, 0], ["Cu", "4a", 0, 0, 0.2656], ["Cu", "4b", 0.25, 0.3932, 0.2456], ["V", "4b", 0.25, 0.3913, 0.7461], ["S", "4b", 0.25, 0.2947, 0.5106], ["S", "4b", 0.25, 0.4926, 0.5099], ["S", "8c", 0.005, 0.3913, 0.9813]], "relaxed_in": "rev-vdW-DF2", "starting_structure": "a measured one from the Crystallography Open Database", "before_relaxation": {"space_group": "Ama2", "cell": {"a": 7.382, "b": 18.187, "c": 5.413}, "sites": [["Rb", "4b", 0.25, 0.1822, 0], ["Cu", "4a", 0, 0, 0.2703], ["Cu", "4b", 0.25, 0.3943, 0.2479], ["V", "4b", 0.25, 0.3911, 0.7486], ["S", "4b", 0.25, 0.296, 0.5118], ["S", "4b", 0.25, 0.4924, 0.5159], ["S", "8c", 0.0076, 0.3908, 0.9807]]}}, "values": {"volume_Å3_per_atom": 22.35, "density_g_per_cm3": 3.64, "formation_energy_eV_per_atom": -0.88, "band_gap_eV": 1.08, "least_direct_gap_eV": 1.21, "magnetic_order": "none"}, "measured": ["Measured at an unlisted temperature: a = 7.382 Å, b = 18.187 Å and c = 5.413 Å (Tillinski et al., Acta Crystallographica C, 2001; COD 2011900). The relaxed volume is 1.6% smaller. In the measured cell, the relaxed fractional coordinates put every atom within 0.03 Å of its measured place."], "notes_on_the_results": {"notes": ["Relaxed RbCu₂VS₄: space group Ama2, 16 atoms in the primitive cell, 22.35 Å³ per atom, 3.64 g/cm³", "Neighbours: Rb has 9 S at 3.33 to 3.69 Å [2 more S at 4.19 Å]. Cu1 and Cu2 have 4 S at 2.29 to 2.30 Å and 2 V at 2.69 to 2.70 Å [CuS₄ tetrahedron, angles 103 to 119°]. V has 4 S (1 at 2.16, 2 at 2.20 and 1 at 2.23 Å) and 4 Cu (3 at 2.69 and 1 at 2.70 Å) [VS₄ tetrahedron]. S1 has 1 V at 2.16 Å, 1 Cu at 2.29 Å (V–S–Cu 75°) and 4 Rb (1 at 3.33, 1 at 3.42 and 2 at 3.69 Å). S2 has 1 V at 2.23 Å, 3 Cu at 2.30 Å and 1 Rb at 3.43 Å. S3 has 1 V at 2.20 Å, 2 Cu at 2.29 Å and 2 Rb at 3.46 and 3.62 Å. The shortest Cu–Cu distance is 3.66 Å.", "Formation energy: −0.880 eV per atom, from bcc Rb (space group Im-3m), fcc Cu (space group Fm-3m), bcc V (space group Im-3m) and orthorhombic S₈ (space group Fddd).", "Magnetism: no moments survive from a start with parallel spins.", "Band gap (rev-vdW-DF2): 1.08 eV, indirect, from the zone-boundary point k = (0, 0.5, 0.5) to Γ. The least direct gap is 1.21 eV, at the zone-boundary point k = (0, 0.5, 0.5). Here k is in the reciprocal axes of the conventional cell."]}, "run_times": {"this_calculation": ["VASP, rev-vdW-DF2 single point, 2 runs (16 atoms): 57 s (20 k-points, spin-polarised, light settings) and 2.2 min (72 k-points) on 32 vCPUs.", "The learned potential PET-OMat, finite-difference Hessian to precondition DFT's relaxation (16 atoms): 9 s on 4 vCPUs (AMD EPYC).", "VASP, rev-vdW-DF2 relaxation (16 atoms, 20 k-points, 4 steps): 3.5 min on 32 vCPUs (Intel Xeon).", "VASP, rev-vdW-DF2 single point with band energies (16 atoms, 36 k-points, bands at 113 k-points): 5.2 min on 32 vCPUs (AMD EPYC).", "Together these used 6.3 vCPU-hours."]}}